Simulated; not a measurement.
{"series": "Core levels after adsorption of MoO2Cl2 on the bare nonpolar faces of hexagonal semiconductors", "what_changes": "the compound", "about": "These values are gathered from the members' own records, and the series may have further members that aren't given here. A pair of members is compared in the methods that have both. The methods disagree on it if two put it in opposite orders, each by more than any stated margin, and it's otherwise too close to tell if one is within that margin. Signs are counted likewise. A percentage is null where the mean size is within the margin. Agreement between methods doesn't show that they're right.", "quantities": [{"quantity": "Mo 3d5/2 binding energy from the clean face's vacuum level, in eV", "methods_and_checks": ["Plane-wave PAW DFT in VASP 6.6.1, as the difference of total energies with and without a core hole, corrected on a surface for the hole's periodic images. Each functional takes the same structure, which r²SCAN+rVV10 in our DFT code relaxed, mostly from a learned potential's proposal. Each element's binding energies are tied to one measured line, so the functionals' agreement on their size shows little, and it's their changes between members that test them. The runs have a frozen core, and on our test molecules r²SCAN's 2p shifts of Al, Si, P and S were on average 6 to 7% larger than all-electron PySCF's, by up to 0.6 eV, and some metals' were off by as large a share or more. A small shift whose initial- and final-state parts nearly cancel can be off by a larger one. A member with unlike atoms of an element gives the sort that its note names. Unless the quantity names an element, that atom can be of another element from one member to the next, as the one that binds comes first. Outside metals each face has its own zero, its vacuum level, so a change of binding energy between faces includes that of their potentials, and spectra wouldn't show it as it stands. Members can differ in their site and coverage, and their own records have the known errors."], "members": [{"member": "bare AlN(10-10)", "note": "3d5/2 of Mo in MoO2Cl2, bonded to 2 O and 2 Cl, and to N of the surface; its own record has a doubt; its sort is unchecked against measurements. Its energy was slow to settle, probably as electrons drifted into a level that the hole pulls down, so every functional's value may include some or all of that transfer. Its values, but for PBEsol's, are from a second start, which stops sooner, with less transfer of electrons, and where a transfer is real the first may be the better.", "HSE06": 237.71, "PBEsol": 236.52}, {"member": "bare wurtzite ZnO(10-10)", "note": "3d5/2 of Mo in MoO2Cl2, bonded to 2 O and 2 Cl, and to O of the surface; its own record has a doubt; its sort is unchecked against measurements. Its energy was slow to settle, probably as electrons drifted into a level that the hole pulls down, so every functional's value may include some or all of that transfer. Its values, but for PBEsol's, are from a second start, which stops sooner, with less transfer of electrons, and where a transfer is real the first may be the better.", "HSE06": 238.51, "PBEsol": 237.03}]}, {"quantity": "shift from free MoO2Cl2's Mo bonded to 2 O and 2 Cl, in eV", "methods_and_checks": ["Plane-wave PAW DFT in VASP 6.6.1, as the difference of total energies with and without a core hole, corrected on a surface for the hole's periodic images. Each functional takes the same structure, which r²SCAN+rVV10 in our DFT code relaxed, mostly from a learned potential's proposal. Each element's binding energies are tied to one measured line, so the functionals' agreement on their size shows little, and it's their changes between members that test them. The runs have a frozen core, and on our test molecules r²SCAN's 2p shifts of Al, Si, P and S were on average 6 to 7% larger than all-electron PySCF's, by up to 0.6 eV, and some metals' were off by as large a share or more. A small shift whose initial- and final-state parts nearly cancel can be off by a larger one. A member with unlike atoms of an element gives the sort that its note names. Unless the quantity names an element, that atom can be of another element from one member to the next, as the one that binds comes first. Outside metals each face has its own zero, its vacuum level, so a change of binding energy between faces includes that of their potentials, and spectra wouldn't show it as it stands. Members can differ in their site and coverage, and their own records have the known errors."], "members": [{"member": "bare AlN(10-10)", "note": "3d5/2 of Mo in MoO2Cl2, bonded to 2 O and 2 Cl, and to N of the surface; counted from free MoO2Cl2's Mo bonded to 2 O and 2 Cl; its own record has a doubt; its sort is unchecked against measurements. Its energy was slow to settle, probably as electrons drifted into a level that the hole pulls down, so every functional's value may include some or all of that transfer. Its values, but for PBEsol's, are from a second start, which stops sooner, with less transfer of electrons, and where a transfer is real the first may be the better.", "HSE06": -2.56, "PBEsol": -2.62}, {"member": "bare wurtzite ZnO(10-10)", "note": "3d5/2 of Mo in MoO2Cl2, bonded to 2 O and 2 Cl, and to O of the surface; counted from free MoO2Cl2's Mo bonded to 2 O and 2 Cl; its own record has a doubt; its sort is unchecked against measurements. Its energy was slow to settle, probably as electrons drifted into a level that the hole pulls down, so every functional's value may include some or all of that transfer. Its values, but for PBEsol's, are from a second start, which stops sooner, with less transfer of electrons, and where a transfer is real the first may be the better.", "HSE06": -1.76, "PBEsol": -2.11}]}, {"quantity": "Cl 2p3/2 binding energy from the clean face's vacuum level, in eV", "methods_and_checks": ["Plane-wave PAW DFT in VASP 6.6.1, as the difference of total energies with and without a core hole, corrected on a surface for the hole's periodic images. Each functional takes the same structure, which r²SCAN+rVV10 in our DFT code relaxed, mostly from a learned potential's proposal. Each element's binding energies are tied to one measured line, so the functionals' agreement on their size shows little, and it's their changes between members that test them. The runs have a frozen core, and on our test molecules r²SCAN's 2p shifts of Al, Si, P and S were on average 6 to 7% larger than all-electron PySCF's, by up to 0.6 eV, and some metals' were off by as large a share or more. A small shift whose initial- and final-state parts nearly cancel can be off by a larger one. A member with unlike atoms of an element gives the sort that its note names. Unless the quantity names an element, that atom can be of another element from one member to the next, as the one that binds comes first. Outside metals each face has its own zero, its vacuum level, so a change of binding energy between faces includes that of their potentials, and spectra wouldn't show it as it stands. Members can differ in their site and coverage, and their own records have the known errors."], "members": [{"member": "bare AlN(10-10)", "note": "2p3/2 of Cl in MoO2Cl2, bonded to Mo, and to Al of the surface; its own record has a doubt; its sort is unchecked against measurements", "r²SCAN": 204.2, "HSE06": 204.2, "PBEsol": 204.22}, {"member": "bare wurtzite ZnO(10-10)", "note": "2p3/2 of Cl in MoO2Cl2, bonded to Mo, and to Zn of the surface; its own record has a doubt; its sort is unchecked against measurements", "r²SCAN": 204.02, "HSE06": 204.09, "PBEsol": 204.01}], "agreement": {"margin": 0.1, "all methods": {"on_each_member's_sign": {"agree": 2, "disagree": 0}, "on_each_pair's_order": {"agree": 1, "disagree": 0}}, "HSE06 against r²SCAN": {"on_each_member's_sign": {"agree": 2, "disagree": 0}, "on_each_pair's_order": {"agree": 1, "disagree": 0}, "mean_difference": 0.035, "mean_absolute_difference_as_percent_of_the_mean_size": 0.0, "mean_absolute_difference_in_changes_between_members_as_percent_of_their_mean_size": 38.9}, "PBEsol against r²SCAN": {"on_each_member's_sign": {"agree": 2, "disagree": 0}, "on_each_pair's_order": {"agree": 1, "disagree": 0}, "mean_difference": 0.005, "mean_absolute_difference_as_percent_of_the_mean_size": 0.0, "mean_absolute_difference_in_changes_between_members_as_percent_of_their_mean_size": 16.7}}}, {"quantity": "shift from free MoO2Cl2's Cl bonded to Mo, in eV", "methods_and_checks": ["Plane-wave PAW DFT in VASP 6.6.1, as the difference of total energies with and without a core hole, corrected on a surface for the hole's periodic images. Each functional takes the same structure, which r²SCAN+rVV10 in our DFT code relaxed, mostly from a learned potential's proposal. Each element's binding energies are tied to one measured line, so the functionals' agreement on their size shows little, and it's their changes between members that test them. The runs have a frozen core, and on our test molecules r²SCAN's 2p shifts of Al, Si, P and S were on average 6 to 7% larger than all-electron PySCF's, by up to 0.6 eV, and some metals' were off by as large a share or more. A small shift whose initial- and final-state parts nearly cancel can be off by a larger one. A member with unlike atoms of an element gives the sort that its note names. Unless the quantity names an element, that atom can be of another element from one member to the next, as the one that binds comes first. Outside metals each face has its own zero, its vacuum level, so a change of binding energy between faces includes that of their potentials, and spectra wouldn't show it as it stands. Members can differ in their site and coverage, and their own records have the known errors."], "members": [{"member": "bare AlN(10-10)", "note": "2p3/2 of Cl in MoO2Cl2, bonded to Mo, and to Al of the surface; counted from free MoO2Cl2's Cl bonded to Mo; its own record has a doubt; its sort is unchecked against measurements", "r²SCAN": -2.34, "HSE06": -2.39, "PBEsol": -2.35}, {"member": "bare wurtzite ZnO(10-10)", "note": "2p3/2 of Cl in MoO2Cl2, bonded to Mo, and to Zn of the surface; counted from free MoO2Cl2's Cl bonded to Mo; its own record has a doubt; its sort is unchecked against measurements", "r²SCAN": -2.53, "HSE06": -2.5, "PBEsol": -2.56}], "agreement": {"margin": 0.1, "all methods": {"on_each_member's_sign": {"agree": 2, "disagree": 0}, "on_each_pair's_order": {"agree": 1, "disagree": 0}}, "HSE06 against r²SCAN": {"on_each_member's_sign": {"agree": 2, "disagree": 0}, "on_each_pair's_order": {"agree": 1, "disagree": 0}, "mean_difference": -0.01, "mean_absolute_difference_as_percent_of_the_mean_size": 1.6, "mean_absolute_difference_in_changes_between_members_as_percent_of_their_mean_size": 42.1}, "PBEsol against r²SCAN": {"on_each_member's_sign": {"agree": 2, "disagree": 0}, "on_each_pair's_order": {"agree": 1, "disagree": 0}, "mean_difference": -0.02, "mean_absolute_difference_as_percent_of_the_mean_size": 0.8, "mean_absolute_difference_in_changes_between_members_as_percent_of_their_mean_size": 10.5}}}, {"quantity": "O 1s binding energy from the clean face's vacuum level, in eV", "methods_and_checks": ["Plane-wave PAW DFT in VASP 6.6.1, as the difference of total energies with and without a core hole, corrected on a surface for the hole's periodic images. Each functional takes the same structure, which r²SCAN+rVV10 in our DFT code relaxed, mostly from a learned potential's proposal. Each element's binding energies are tied to one measured line, so the functionals' agreement on their size shows little, and it's their changes between members that test them. The runs have a frozen core, and on our test molecules r²SCAN's 2p shifts of Al, Si, P and S were on average 6 to 7% larger than all-electron PySCF's, by up to 0.6 eV, and some metals' were off by as large a share or more. A small shift whose initial- and final-state parts nearly cancel can be off by a larger one. A member with unlike atoms of an element gives the sort that its note names. Unless the quantity names an element, that atom can be of another element from one member to the next, as the one that binds comes first. Outside metals each face has its own zero, its vacuum level, so a change of binding energy between faces includes that of their potentials, and spectra wouldn't show it as it stands. Members can differ in their site and coverage, and their own records have the known errors."], "members": [{"member": "bare AlN(10-10)", "note": "1s of O in MoO2Cl2, bonded to Mo, and to Al of the surface; its own record has a doubt; its sort is unchecked against measurements. Its energy was slow to settle, probably as electrons drifted into a level that the hole pulls down, so every functional's value may include some or all of that transfer. Its values, but for PBEsol's, are from a second start, which stops sooner, with less transfer of electrons, and where a transfer is real the first may be the better.", "HSE06": 536.25, "PBEsol": 536.29}, {"member": "bare wurtzite ZnO(10-10)", "note": "1s of O in MoO2Cl2, bonded to Mo, and to Zn of the surface; its own record has a doubt; its sort is unchecked against measurements. Its energy was slow to settle, probably as electrons drifted into a level that the hole pulls down, so every functional's value may include some or all of that transfer.", "HSE06": 536.48, "PBEsol": 536.41}]}, {"quantity": "shift from free MoO2Cl2's O bonded to Mo, in eV", "methods_and_checks": ["Plane-wave PAW DFT in VASP 6.6.1, as the difference of total energies with and without a core hole, corrected on a surface for the hole's periodic images. Each functional takes the same structure, which r²SCAN+rVV10 in our DFT code relaxed, mostly from a learned potential's proposal. Each element's binding energies are tied to one measured line, so the functionals' agreement on their size shows little, and it's their changes between members that test them. The runs have a frozen core, and on our test molecules r²SCAN's 2p shifts of Al, Si, P and S were on average 6 to 7% larger than all-electron PySCF's, by up to 0.6 eV, and some metals' were off by as large a share or more. A small shift whose initial- and final-state parts nearly cancel can be off by a larger one. A member with unlike atoms of an element gives the sort that its note names. Unless the quantity names an element, that atom can be of another element from one member to the next, as the one that binds comes first. Outside metals each face has its own zero, its vacuum level, so a change of binding energy between faces includes that of their potentials, and spectra wouldn't show it as it stands. Members can differ in their site and coverage, and their own records have the known errors."], "members": [{"member": "bare AlN(10-10)", "note": "1s of O in MoO2Cl2, bonded to Mo, and to Al of the surface; counted from free MoO2Cl2's O bonded to Mo; its own record has a doubt; its sort is unchecked against measurements. Its energy was slow to settle, probably as electrons drifted into a level that the hole pulls down, so every functional's value may include some or all of that transfer. Its values, but for PBEsol's, are from a second start, which stops sooner, with less transfer of electrons, and where a transfer is real the first may be the better.", "HSE06": -2.19, "PBEsol": -2.17}, {"member": "bare wurtzite ZnO(10-10)", "note": "1s of O in MoO2Cl2, bonded to Mo, and to Zn of the surface; counted from free MoO2Cl2's O bonded to Mo; its own record has a doubt; its sort is unchecked against measurements. Its energy was slow to settle, probably as electrons drifted into a level that the hole pulls down, so every functional's value may include some or all of that transfer.", "r²SCAN": -2.01, "HSE06": -1.96, "PBEsol": -2.05}]}, {"quantity": "shift from the substrate's own line, of a surface atom that the species has changed, in eV", "methods_and_checks": ["Plane-wave PAW DFT in VASP 6.6.1, as the difference of total energies with and without a core hole, corrected on a surface for the hole's periodic images. Each functional takes the same structure, which r²SCAN+rVV10 in our DFT code relaxed, mostly from a learned potential's proposal. Each element's binding energies are tied to one measured line, so the functionals' agreement on their size shows little, and it's their changes between members that test them. The runs have a frozen core, and on our test molecules r²SCAN's 2p shifts of Al, Si, P and S were on average 6 to 7% larger than all-electron PySCF's, by up to 0.6 eV, and some metals' were off by as large a share or more. A small shift whose initial- and final-state parts nearly cancel can be off by a larger one. A member with unlike atoms of an element gives the sort that its note names. Unless the quantity names an element, that atom can be of another element from one member to the next, as the one that binds comes first. Outside metals each face has its own zero, its vacuum level, so a change of binding energy between faces includes that of their potentials, and spectra wouldn't show it as it stands. Members can differ in their site and coverage, and their own records have the known errors."], "members": [{"member": "bare AlN(10-10)", "note": "2p3/2 of surface Al bonded to 3 N, and to O of the species; its own record has a doubt; its sort is unchecked against measurements", "r²SCAN": 0.31, "HSE06": 0.35, "PBEsol": 0.3}, {"member": "bare wurtzite ZnO(10-10)", "note": "2p3/2 of surface Zn bonded to 3 O, and to O of the species; its own record has a doubt; its sort is unchecked against measurements", "r²SCAN": 0.21, "HSE06": 0.22, "PBEsol": 0.22}], "agreement": {"margin": 0.1, "all methods": {"on_each_member's_sign": {"agree": 2, "disagree": 0}, "on_each_pair's_order": {"agree": 0, "disagree": 0, "too_close_to_tell": 1}}, "HSE06 against r²SCAN": {"on_each_member's_sign": {"agree": 2, "disagree": 0}, "on_each_pair's_order": {"agree": 0, "disagree": 0, "too_close_to_tell": 1}, "mean_difference": 0.025, "mean_absolute_difference_as_percent_of_the_mean_size": 9.6, "mean_absolute_difference_in_changes_between_members_as_percent_of_their_mean_size": null}, "PBEsol against r²SCAN": {"on_each_member's_sign": {"agree": 2, "disagree": 0}, "on_each_pair's_order": {"agree": 0, "disagree": 0, "too_close_to_tell": 1}, "mean_difference": 0.0, "mean_absolute_difference_as_percent_of_the_mean_size": 3.8, "mean_absolute_difference_in_changes_between_members_as_percent_of_their_mean_size": null}}}]}